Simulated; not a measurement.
{"material": "amorphous Si₆₉N₁₆H₁₅ at 2.211 g/cm³", "family": "covalent amorphous films", "design": {"base": "Si", "second": "H", "second_percent": 15, "third": "N", "third_percent": 16, "fourth": null, "fourth_percent": 0, "packing": 92}, "nominal_atomic_percent": {"H": 15.0, "N": 16.0, "Si": 69.0}, "method": "One cell of this glass, which learned potentials quenched from the melt and DFT then relaxed. One cell's values scatter about the glass's. Springs hindered gas molecules from forming while it was hot, and where there is Si they also hinder any O from bonding to C or H. The density is an input. So fast a quench leaves far more dangling bonds than a real film has, and the composition may really crystallise or unmix. VASP then calculated the cells in r²SCAN+rVV10 at one k-point, without spin. A learned potential proposes how the ions follow a strain or a field, and directions in which it slides are pinned. That can leave one cell's modulus a fifth too high. The moduli are Voigt's averages, an upper bound. Neighbours are counted within 0.4 Å of the sum of their covalent radii but not across four-membered rings, and their means are over the atoms other than hydrogen. The mean bond length averages each kind of bond's median, and leaves out bonds to hydrogen. The formation energy is from the elements' crystals and molecules, with no correction. The electrons' responses are plain r²SCAN's. The spectrum is of independent electrons on a finer mesh, with the empty bands raised by HSE06's shift. The index is at 633 nm, from ε∞ in a finite field, with that spectrum's dispersion.", "check_against_measurements": {"summary": "Against measurements on deposited films, at their measured densities, this method's mean error, and its root-mean-square error in a change, were: Young's modulus 15% high and 31% (9 cases, and 4 with no value); index 31% high and 76% (10 cases, and 7 with no value); dielectric constant κ 4% low and 23% (13 cases, and 1 with no value). Over amorphous materials of all sorts, they were 1% high and 2% for 50 bond lengths, and 1% high and 13% for 53 coordination numbers. The index did no better than predicting no change. No formation energy or thermal conductivity was compared.", "properties": {"Young's modulus": {"bar": "missed, with an error in a change of 31%, against a bar of 22% and 143% for predicting no change", "least_change_taken_as_resolved": "37%"}, "dielectric constant κ": {"bar": "missed, with an error in a change of 23%, against a bar of 15% and 40% for predicting no change", "least_change_taken_as_resolved": "27%"}, "mean bond length": {"bar": "missed, with an error in a change of 2.7% among films, against a bar of 2% and 22% for predicting no change", "least_change_taken_as_resolved": "4%"}, "mean coordination number": {"bar": "missed, with an error in a change of 13% (15% among films), against a bar of 10% and 69% for predicting no change", "least_change_taken_as_resolved": "17%"}}, "failed": {"refractive index": "an error in a change of 76%, against a bar of 3.5% and 18% for predicting no change"}}, "atoms_in_the_cell": {"H": 16, "N": 18, "Si": 76}, "density_g_per_cm3": 2.211, "youngs_modulus_gpa": 106.217, "mean_coordination": 3.83, "mean_bond_length_angstrom": 2.188, "formation_energy_ev_per_atom": -0.076, "pressure_gpa": -0.797, "static_dielectric_constant": 12.505, "refractive_index": 3.653, "bulk_modulus_gpa": 66.614, "shear_modulus_gpa": 43.029, "electronic_dielectric_constant": 10.086, "hse06_gap_between_levels_at_gamma_ev": 1.209, "failures": [], "structure_from_the_learned_potential": {"cubic_cell_side_angstrom": 12.175, "positions_angstrom": {"H": [[10.665, 9.172, 6.912], [5.673, 10.936, 5.013], [9.54, 2.915, 5.479], [11.179, 6.499, 3.216], [10.273, 2.562, 7.984], [10.006, 4.846, 4.161], [0.583, 1.385, 11.015], [7.246, 3.737, 2.664], [8.521, 9.528, 9.39], [0.727, 6.721, 4.107], [1.044, 3.032, 6.364], [10.833, 7.695, 8.882], [9.982, 6.893, 6.761], [9.363, 2.149, 2.871], [7.413, 2.814, 0.429], [9.974, 7.746, 4.965]], "N": [[3.145, 7.22, 3.363], [9.422, 4.121, 10.47], [0.831, 7.296, 1.438], [11.192, 5.521, 0.188], [5.532, 7.327, 4.98], [11.39, 8.249, 11.384], [5.437, 9.078, 2.901], [8.499, 5.136, 0.885], [10.393, 1.935, 8.777], [12.092, 3.482, 10.652], [9.542, 2.687, 2.022], [3.323, 8.484, 0.966], [3.486, 9.491, 4.873], [6.852, 6.299, 7.245], [10.244, 1.737, 11.583], [9.228, 6.605, 10.561], [3.075, 5.645, 0.933], [9.372, 9.502, 9.94]], "Si": [[0.161, 9.673, 10.865], [5.071, 1.942, 9.504], [0.208, 11.913, 6.81], [10.844, 11.396, 3.608], [6.742, 7.821, 0.192], [2.145, 4.04, 3.728], [8.131, 3.551, 1.498], [4.416, 8.279, 4.053], [9.808, 0.078, 11.803], [8.89, 5.335, 9.342], [3.619, 1.071, 5.702], [12.125, 4.009, 0.195], [8.67, 10.755, 4.515], [4.571, 10.997, 10.556], [4.582, 11.151, 0.659], [0.061, 6.882, 12.083], [11.267, 12.049, 1.44], [5.016, 8.924, 1.185], [6.741, 10.337, 2.889], [10.432, 10.897, 9.975], [2.106, 6.237, 4.409], [2.417, 0.329, 3.855], [2.496, 12.053, 7.35], [7.915, 6.56, 1.775], [0.95, 11.059, 0.38], [3.085, 2.225, 0.625], [0.119, 5.624, 8.083], [5.454, 7.149, 6.722], [1.665, 8.527, 7.356], [4.232, 2.989, 4.442], [1.313, 6.423, 10.138], [7.519, 1.383, 5.068], [1.831, 0.724, 11.417], [11.727, 7.74, 2.608], [3.353, 9.893, 6.571], [8.894, 8.458, 4.222], [12.005, 9.6, 6.412], [1.953, 8.603, 9.64], [9.595, 5.363, 11.733], [5.426, 3.611, 7.845], [0.4, 3.059, 5.011], [3.071, 4.825, 9.829], [4.309, 8.821, 9.791], [9.525, 8.327, 1.941], [10.498, 2.779, 10.284], [5.732, 0.063, 5.792], [2.711, 10.066, 1.504], [10.483, 4.076, 5.344], [5.582, 6.957, 10.544], [2.579, 7.144, 1.7], [7.932, 9.744, 0.848], [0.181, 0.741, 4.661], [6.668, 11.251, 7.752], [2.305, 10.202, 3.781], [2.057, 4.207, 1.328], [7.136, 6.852, 4.217], [7.559, 11.927, 12.13], [7.678, 5.366, 5.978], [1.935, 6.277, 6.742], [10.019, 5.473, 7.19], [6.621, 5.492, 8.795], [6.35, 3.377, 5.695], [0.971, 3.92, 9.367], [10.854, 2.164, 1.005], [0.062, 9.543, 4.078], [6.095, 0.205, 1.895], [4.484, 3.295, 11.306], [4.244, 5.502, 11.812], [5.271, 9.264, 7.721], [3.201, 0.41, 9.528], [8.588, 12.011, 6.594], [10.484, 0.264, 8.126], [3.89, 5.437, 7.698], [6.465, 0.016, 9.952], [4.175, 1.473, 2.58], [10.166, 7.984, 10.172]]}}, "structure_relaxed_by_dft": {"cubic_cell_side_angstrom": 12.175, "positions_angstrom": {"H": [[10.675, 9.182, 6.933], [5.709, 10.955, 5.014], [9.714, 2.877, 5.728], [11.19, 6.485, 3.26], [10.178, 2.601, 7.98], [10.0, 4.695, 4.198], [0.577, 1.425, 10.989], [7.076, 3.617, 2.481], [8.473, 9.542, 9.482], [0.716, 6.735, 4.208], [1.131, 2.963, 6.335], [10.891, 7.657, 8.879], [9.876, 6.984, 6.871], [9.284, 2.156, 2.857], [7.453, 2.804, 0.218], [9.976, 7.723, 5.011]], "N": [[3.136, 7.217, 3.381], [9.424, 4.132, 10.465], [0.823, 7.295, 1.465], [11.186, 5.535, 0.178], [5.541, 7.319, 4.991], [11.408, 8.248, 11.367], [5.433, 9.051, 2.896], [8.472, 5.112, 0.863], [10.386, 1.969, 8.755], [12.078, 3.508, 10.68], [9.445, 2.635, 1.969], [3.309, 8.476, 0.962], [3.492, 9.488, 4.876], [6.909, 6.332, 7.248], [10.263, 1.73, 11.571], [9.234, 6.616, 10.55], [3.07, 5.64, 0.956], [9.407, 9.496, 9.874]], "Si": [[0.173, 9.685, 10.855], [5.064, 1.948, 9.474], [0.224, 11.919, 6.781], [10.844, 11.38, 3.597], [6.701, 7.777, 0.186], [2.168, 4.044, 3.739], [8.067, 3.5, 1.382], [4.419, 8.266, 4.059], [9.799, 0.077, 11.796], [8.89, 5.343, 9.332], [3.641, 1.079, 5.685], [12.111, 4.028, 0.228], [8.678, 10.752, 4.516], [4.552, 10.996, 10.563], [4.569, 11.127, 0.666], [0.066, 6.891, 12.1], [11.267, 12.067, 1.444], [5.004, 8.916, 1.176], [6.731, 10.318, 2.894], [10.44, 10.906, 9.956], [2.098, 6.238, 4.432], [2.455, 0.305, 3.848], [2.501, 12.068, 7.325], [7.905, 6.535, 1.769], [0.945, 11.087, 0.373], [3.079, 2.226, 0.6], [0.076, 5.716, 8.046], [5.509, 7.185, 6.746], [1.68, 8.531, 7.345], [4.251, 3.008, 4.445], [1.439, 6.431, 10.24], [7.547, 1.373, 5.005], [1.822, 0.746, 11.384], [11.705, 7.728, 2.624], [3.368, 9.907, 6.576], [8.903, 8.455, 4.276], [12.01, 9.593, 6.409], [1.964, 8.615, 9.626], [9.585, 5.37, 11.728], [5.431, 3.625, 7.815], [0.45, 3.028, 4.996], [3.068, 4.736, 9.797], [4.321, 8.821, 9.776], [9.508, 8.305, 1.98], [10.488, 2.788, 10.281], [5.755, 0.09, 5.793], [2.688, 10.063, 1.501], [10.576, 4.064, 5.42], [5.561, 6.938, 10.516], [2.566, 7.146, 1.717], [7.902, 9.698, 0.84], [0.215, 0.724, 4.608], [6.674, 11.286, 7.764], [2.306, 10.187, 3.779], [2.052, 4.197, 1.346], [7.14, 6.85, 4.223], [7.567, 11.91, 12.145], [7.692, 5.351, 5.97], [1.986, 6.271, 6.763], [9.924, 5.523, 7.156], [6.634, 5.49, 8.782], [6.384, 3.368, 5.672], [0.876, 4.105, 9.427], [10.818, 2.176, 1.011], [0.063, 9.528, 4.073], [6.077, 0.189, 1.906], [4.517, 3.293, 11.312], [4.183, 5.501, 11.8], [5.304, 9.299, 7.718], [3.201, 0.407, 9.505], [8.598, 12.039, 6.579], [10.503, 0.299, 8.112], [3.942, 5.478, 7.734], [6.444, 0.024, 9.991], [4.188, 1.501, 2.558], [10.18, 7.981, 10.145]]}}, "run_times": ["melt and quenches on learned NEPs in LAMMPS, and an anneal on PET-MAD-S 1.6, 6 runs (109 to 110 atoms): 3,709 to 5,559 s each on 4 vCPUs (AMD EPYC).", "r²SCAN+rVV10 relaxation in VASP, 6 runs (109 to 110 atoms): 346 to 2,165 s each on 16 vCPUs (AMD EPYC, Intel Xeon).", "r²SCAN response to a field in VASP, 3 runs (109 to 110 atoms): 941 to 2,934 s each on 16 vCPUs (AMD EPYC, Intel Xeon).", "r²SCAN+rVV10 force constants in VASP, 3 runs (109 to 110 atoms): 469 to 869 s each on 16 vCPUs (AMD EPYC, Intel Xeon).", "r²SCAN+rVV10 elastic constants in VASP, 6 runs (109 to 110 atoms): 1,008 to 1,402 s each on 16 vCPUs (AMD EPYC).", "HSE06 levels in VASP, 4 runs (109 to 110 atoms): 116 to 123 s each on 16 vCPUs (AMD EPYC, Intel Xeon).", "r²SCAN optical spectrum in VASP, 4 runs (109 to 110 atoms): 347 to 648 s each on 16 vCPUs (AMD EPYC, Intel Xeon).", "r²SCAN response to a field in VASP, with no result: 108 s on 16 vCPUs (AMD EPYC)."]}